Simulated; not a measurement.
{"formula": "Cs3RbCr2O8", "space_group": "P-3m1", "property": "effective masses", "method": {"name": "r²SCAN without spin–orbit coupling or phonons, as the bare bands' conductivity masses, averaged over each edge's carriers at 300 K", "program": "The DFT code and BoltzTraP2 26.3.1"}, "notes": ["A carrier's mass is the harmonic mean over directions.", "The distance to the next band is the least at one k-point, among the states within 0.1 eV of the edge.", "The remaining notes are on the crystal's structure and ground state.", "In a chromate or an alkali metal's vanadate, the gap in r²SCAN can be too wide, as four were by 15 to 23% in our tests."], "caution": "Some of these results are doubtful; see the notes after them.", "values": {"electron_mass_mₑ": 5.4, "electron_masses_by_direction_mₑ": {"in the ab plane": 6.3, "along c": 4.2}, "electron_density_of_states_mass_mₑ": 7.9, "effective_density_of_conduction_states_at_300_K_per_cm3": 5.6e+20, "conduction_bottom_at": "M", "distance_to_the_next_conduction_band_eV": 0.04, "hole_mass_mₑ": 10, "hole_masses_by_direction_mₑ": {"in the ab plane": 14, "along c": 6.4}, "hole_density_of_states_mass_mₑ": 13, "effective_density_of_valence_states_at_300_K_per_cm3": 1.2e+21, "valence_top_at": "K", "distance_to_the_next_valence_band_eV": 0.0}, "structure": {"cell": {"a": 6.377, "c": 8.373}, "sites": [["Cs", "1a", 0, 0, 0], ["Cs", "2d", "1/3", "2/3", 0.3257], ["Rb", "1b", 0, 0, 0.5], ["Cr", "2d", "1/3", "2/3", 0.7823], ["O", "2d", "1/3", "2/3", 0.9761], ["O", "6i", 0.1931, 0.8069, 0.7144]], "relaxed_in": "r²SCAN", "starting_structure": "a calculated one from the Alexandria database"}, "ground_state": {"method": "r²SCAN", "program": "dft", "energy_above_hull_meV_per_atom": 16, "magnetic_order": "none"}, "notes_on_the_results": {"on_the_method": {"known_error": "We have no test on bands as narrow as its electrons' and holes', whose masses depend strongly on the functional, and whose real carriers often hop as small polarons."}}, "run_times": {"this_property": ["r²SCAN single point with band energies, 2 runs (14 atoms, 36 k-points): 14 s (bands at 20 k-points) and 16 s (bands at 31 k-points) on 4 vCPUs (Intel Xeon).", "r²SCAN single point with band energies, 3 runs (14 atoms, 36 k-points): from 18 s (bands at 160 k-points) to 23 s (bands at 320 k-points) on 16 vCPUs (Intel Xeon), summing to 62 s.", "BoltzTraP2, band interpolation and Boltzmann transport (14 atoms, 10 bands, 179 irreducible k-points): 5 s on 4 vCPUs (AMD EPYC).", "Together these used 19 vCPU-minutes."]}}